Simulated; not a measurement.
{"material": "amorphous Al₀.₆P₀.₄O₁.₉ on InGaP₂", "family": "amorphous insulators on silicon, germanium and other cubic channels", "design": {"channel": "InGaP2", "host": "Al", "guest": "P", "share": 0.4, "nitrogen": 0}, "what": "one periodic stack of amorphous Al₀.₆P₀.₄O₁.₉ and InGaP₂(001), with two interfaces", "formula": "Al30Ga24In24O107P60", "method": "A stack is periodic, with two abrupt interfaces on InGaP₂(001), and has no native oxide, interlayer, hydrogen or fixed charge. Both of the channel's faces end in Ga and In. The insulator has just enough extra anions to take the electrons of the faces' cut bonds. The channel is an unstrained, ordered cell of eight atoms, and not a random alloy. The insulator was melted and quenched between the faces by the learned potential PET-MAD, with every mass set to 25 u, under restraints that keep the channel whole, its back bonds free of anions, the anions apart and the film unpolarised. Then r²SCAN relaxed it for up to about eight steps at one k-point, with the channel's inner planes held, and lined up the two sides by the potentials at their atoms. The insulator's edges are medians over 5 cells of the glass alone, which PET-MAD quenched and r²SCAN relaxed. They are from PBE0 with 1/ε∞ of exact exchange, in one snapshot of PET-MAD's zero-point and 300 K vibrations. The channel's edges are HSE06's at r²SCAN's lattice, with the valence edge raised as spin–orbit coupling raises r²SCAN's. The code is our DFT code, but for the channel's lattice and spin–orbit shift and the glass's ε∞, which are VASP's.", "check_against_measurements": {"summary": "This method failed its check, against internal photoemission from one group on 12 channels and photoemission from seven groups on silicon. Between channels, a change in the insulator's conduction edge over the channel's valence edge was 0.68 eV off (root mean square), where 0.5 was allowed and predicting no change gives 0.70. A change of insulator was 0.69 eV off for electrons, against 0.64, and 0.87 for holes, against 0.92. Without silica, both were about twice as far off as predicting no change. Against internal photoemission, the conduction edges of insulators other than silica lay 0.5 eV too low on silicon, on average, and 0.5 eV too high on germanium. Barriers for holes were 0.7 eV too high on average, and Al₂O₃'s and HfO₂'s on silicon 0.9 to 2.3 eV too high. Nine of the alloy channels weren't compared, SiGe among them. The channel's gap, which the barrier for electrons subtracts, is unchecked, as are the density, the permittivity and the bonds.", "properties": {}}, "caveats": ["The potential feels no long-range field, and it sets where the ions near the interface end up, and so the interface's dipole. Melting eight pairs again in r²SCAN moved their mean barriers by up to 0.7 eV, and the standard errors leave that out.", "A stack has a gap if r²SCAN gives it over 0.3 eV at its one k-point. The others are averaged in, and the mean is unsound if they are the majority.", "By our own rule, a cell is partly crystallised if its cations' strongest Bragg peak is over half a perfect crystal's. Glassy ones have 0.15 to 0.4 of it, and some lie between.", "The hybrid's gaps of these glasses can miss those of real films by about 2 eV either way. Silica's is 9.9 eV against a measured 8.9 (Afanas'ev and Stesmans, 2000)."], "this_stack": {"electron_barrier_ev": 3.253, "hole_barrier_ev": 3.629, "r2scan_gap_at_one_k_point_ev": 1.86}, "mean_of_all_stacks": {"electron_barrier_ev": 3.398, "hole_barrier_ev": 3.482, "percent_with_a_gap": 90.0}, "partly_crystallised": false, "strongest_bragg_peak_of_the_cations": 0.189, "mean_atom_of_the_channel_faces": {"bonds_to_insulator_anions": 2.312, "bonds_to_insulator_cations": 0.312, "bonds_along_the_face": 0.0, "share_with_under_four_bonds": 0.0}, "largest_force_left_ev_angstrom": 0.043, "quench_ps": 13.8, "structure_from_learned_potential": {"lattice_angstrom": [[11.355, 0.0, 0.0], [0.0, 11.355, 0.0], [0.0, 0.0, 33.468]], "sites_fractional": [["Ga", 0.0478, 0.0187, 0.4248], ["In", 0.2755, 0.2655, 0.4267], ["Ga", 0.9886, 0.4816, 0.4227], ["In", 0.2952, 0.7713, 0.4305], ["Ga", 0.5057, 0.9816, 0.4207], ["In", 0.7774, 0.2542, 0.4192], ["Ga", 0.4944, 0.5076, 0.4246], ["In", 0.7301, 0.7203, 0.4202], ["P", 0.1219, 0.3722, 0.383], ["P", 0.3922, 0.1239, 0.3837], ["P", 0.134, 0.8726, 0.3848], ["P", 0.3852, 0.6294, 0.3804], ["P", 0.6171, 0.3728, 0.3851], ["P", 0.9056, 0.1221, 0.3802], ["P", 0.6256, 0.8724, 0.3774], ["P", 0.887, 0.6199, 0.3821], ["Ga", 0.0052, 0.2545, 0.3385], ["In", 0.2533, 0.0032, 0.3397], ["Ga", 0.0068, 0.7543, 0.3412], ["In", 0.2489, 0.5035, 0.3398], ["Ga", 0.504, 0.2492, 0.3404], ["In", 0.7583, 0.0062, 0.3387], ["Ga", 0.5003, 0.7517, 0.3382], ["In", 0.7475, 0.4971, 0.3391], ["P", 0.1144, 0.125, 0.2969], ["P", 0.3856, 0.375, 0.2969], ["P", 0.1144, 0.625, 0.2969], ["P", 0.3856, 0.875, 0.2969], ["P", 0.6144, 0.125, 0.2969], ["P", 0.8856, 0.375, 0.2969], ["P", 0.6144, 0.625, 0.2969], ["P", 0.8856, 0.875, 0.2969], ["Ga", 0.0, 0.0, 0.2545], ["In", 0.25, 0.25, 0.2545], ["Ga", 0.0, 0.5, 0.2545], ["In", 0.25, 0.75, 0.2545], ["Ga", 0.5, 0.0, 0.2545], ["In", 0.75, 0.25, 0.2545], ["Ga", 0.5, 0.5, 0.2545], ["In", 0.75, 0.75, 0.2545], ["P", 0.1144, 0.375, 0.212], ["P", 0.3856, 0.125, 0.212], ["P", 0.1144, 0.875, 0.212], ["P", 0.3856, 0.625, 0.212], ["P", 0.6144, 0.375, 0.212], ["P", 0.8856, 0.125, 0.212], ["P", 0.6144, 0.875, 0.212], ["P", 0.8856, 0.625, 0.212], ["Ga", 0.0, 0.25, 0.1696], ["In", 0.25, 0.0, 0.1696], ["Ga", 0.0, 0.75, 0.1696], ["In", 0.25, 0.5, 0.1696], ["Ga", 0.5, 0.25, 0.1696], ["In", 0.75, 0.0, 0.1696], ["Ga", 0.5, 0.75, 0.1696], ["In", 0.75, 0.5, 0.1696], ["P", 0.1144, 0.125, 0.1272], ["P", 0.3856, 0.375, 0.1272], ["P", 0.1144, 0.625, 0.1272], ["P", 0.3856, 0.875, 0.1272], ["P", 0.6144, 0.125, 0.1272], ["P", 0.8856, 0.375, 0.1272], ["P", 0.6144, 0.625, 0.1272], ["P", 0.8856, 0.875, 0.1272], ["Ga", 0.9997, 0.0028, 0.0853], ["In", 0.2471, 0.2556, 0.0821], ["Ga", 0.0023, 0.498, 0.086], ["In", 0.2575, 0.7425, 0.0861], ["Ga", 0.5001, 0.0025, 0.087], ["In", 0.7576, 0.2434, 0.0823], ["Ga", 0.507, 0.4893, 0.0842], ["In", 0.7574, 0.7442, 0.0843], ["P", 0.1184, 0.3915, 0.0388], ["P", 0.3881, 0.1197, 0.0409], ["P", 0.1134, 0.8671, 0.0462], ["P", 0.393, 0.6177, 0.0432], ["P", 0.626, 0.3714, 0.0398], ["P", 0.8979, 0.1221, 0.0381], ["P", 0.6284, 0.8957, 0.0473], ["P", 0.8768, 0.5975, 0.0441], ["Ga", 0.9768, 0.29, 0.9984], ["In", 0.2469, 0.991, 0.0047], ["Ga", 0.9982, 0.7261, 0.0111], ["In", 0.2368, 0.5352, 0.9945], ["Ga", 0.5134, 0.2386, 0.0007], ["In", 0.769, 0.9858, 0.9937], ["Ga", 0.5253, 0.7505, 0.0148], ["In", 0.7373, 0.4892, 0.9819], ["O", 0.8701, 0.3615, 0.782], ["O", 0.542, 0.9563, 0.6089], ["Al", 0.3124, 0.4296, 0.4988], ["O", 0.9168, 0.5864, 0.747], ["O", 0.7819, 0.113, 0.9493], ["Al", 0.9701, 0.1138, 0.8572], ["P", 0.4743, 0.8936, 0.6422], ["Al", 0.5141, 0.7452, 0.8547], ["O", 0.093, 0.2405, 0.9588], ["O", 0.6825, 0.279, 0.9112], ["O", 0.5751, 0.8261, 0.6662], ["Al", 0.5203, 0.5333, 0.7388], ["Al", 0.9689, 0.4308, 0.6287], ["Al", 0.5449, 0.7612, 0.4827], ["Al", 0.7531, 0.8377, 0.522], ["O", 0.2215, 0.4482, 0.5465], ["O", 0.466, 0.598, 0.8438], ["P", 0.4306, 0.2924, 0.7222], ["O", 0.667, 0.0071, 0.803], ["O", 0.157, 0.116, 0.45], ["Al", 0.4314, 0.2161, 0.8092], ["O", 0.3885, 0.0031, 0.5472], ["P", 0.3631, 0.9482, 0.8142], ["O", 0.9527, 0.1077, 0.7613], ["O", 0.9585, 0.1807, 0.676], ["O", 0.1264, 0.0203, 0.9583], ["P", 0.7774, 0.5743, 0.5367], ["Al", 0.1746, 0.4123, 0.7356], ["O", 0.6403, 0.8434, 0.7363], ["O", 0.0031, 0.9741, 0.835], ["Al", 0.2052, 0.8584, 0.7473], ["O", 0.8697, 0.3729, 0.9728], ["O", 0.4679, 0.2151, 0.7577], ["O", 0.223, 0.617, 0.5967], ["O", 0.264, 0.7526, 0.7167], ["O", 0.439, 0.6806, 0.5075], ["P", 0.152, 0.5426, 0.5675], ["P", 0.2924, 0.6222, 0.7095], ["Al", 0.1122, 0.843, 0.8404], ["O", 0.4099, 0.9827, 0.6689], ["O", 0.5757, 0.6473, 0.7098], ["P", 0.0799, 0.5763, 0.8565], ["O", 0.7644, 0.156, 0.4811], ["Al", 0.8997, 0.6298, 0.6987], ["O", 0.7028, 0.8037, 0.473], ["O", 0.9839, 0.1128, 0.909], ["P", 0.7595, 0.3681, 0.582], ["O", 0.4168, 0.0653, 0.8231], ["Al", 0.6961, 0.9762, 0.7547], ["O", 0.293, 0.7316, 0.9237], ["P", 0.6715, 0.1514, 0.927], ["O", 0.5971, 0.8414, 0.5333], ["Al", 0.5882, 0.3433, 0.875], ["O", 0.0544, 0.6119, 0.9003], ["Al", 0.8896, 0.0651, 0.501], ["O", 0.6486, 0.4697, 0.8538], ["O", 0.4053, 0.2217, 0.5541], ["O", 0.108, 0.4235, 0.7821], ["O", 0.3513, 0.9433, 0.9242], ["O", 0.4466, 0.8614, 0.4527], ["O", 0.5714, 0.0812, 0.4596], ["O", 0.3096, 0.1098, 0.6073], ["Al", 0.1382, 0.1834, 0.4977], ["O", 0.395, 0.404, 0.45], ["O", 0.0335, 0.5814, 0.4641], ["O", 0.9493, 0.9834, 0.4637], ["O", 0.0842, 0.3108, 0.7132], ["O", 0.8367, 0.3393, 0.6172], ["O", 0.0799, 0.3231, 0.6388], ["O", 0.1448, 0.6877, 0.8402], ["P", 0.7577, 0.7458, 0.9637], ["Al", 0.5203, 0.3179, 0.5444], ["O", 0.5702, 0.2369, 0.8363], ["P", 0.631, 0.1432, 0.4944], ["O", 0.374, 0.5811, 0.7434], ["O", 0.3867, 0.8051, 0.6262], ["O", 0.4977, 0.7847, 0.9049], ["Al", 0.4979, 0.5844, 0.5414], ["O", 0.1079, 0.6327, 0.5327], ["Al", 0.679, 0.1143, 0.8387], ["O", 0.426, 0.8194, 0.9764], ["O", 0.5597, 0.4897, 0.9541], ["O", 0.4453, 0.8479, 0.8245], ["O", 0.1795, 0.5493, 0.7115], ["O", 0.806, 0.308, 0.5443], ["O", 0.1976, 0.1269, 0.9005], ["P", 0.4441, 0.4289, 0.9425], ["O", 0.3108, 0.3451, 0.732], ["O", 0.3199, 0.9378, 0.7712], ["O", 0.9091, 0.9627, 0.6815], ["O", 0.3041, 0.2883, 0.82], ["O", 0.1081, 0.8531, 0.7876], ["O", 0.478, 0.5994, 0.5915], ["O", 0.1171, 0.6808, 0.9749], ["Al", 0.3636, 0.6506, 0.6186], ["O", 0.8958, 0.3672, 0.4504], ["O", 0.5882, 0.2698, 0.4992], ["O", 0.767, 0.7251, 0.688], ["O", 0.5195, 0.3933, 0.7167], ["Al", 0.9187, 0.2288, 0.7951], ["O", 0.165, 0.7595, 0.4749], ["O", 0.222, 0.3069, 0.4855], ["O", 0.6504, 0.0732, 0.89], ["O", 0.9686, 0.5552, 0.832], ["O", 0.5919, 0.529, 0.7848], ["P", 0.139, 0.633, 0.4866], ["O", 0.8, 0.6381, 0.9416], ["P", 0.0791, 0.2398, 0.6747], ["O", 0.6158, 0.0829, 0.5345], ["O", 0.1173, 0.8584, 0.896], ["O", 0.5823, 0.6324, 0.4443], ["Al", 0.5354, 0.9618, 0.5562], ["O", 0.0467, 0.2279, 0.8298], ["O", 0.0944, 0.9356, 0.72], ["Al", 0.9966, 0.9658, 0.7809], ["Al", 0.8805, 0.0963, 0.7099], ["Al", 0.8944, 0.3444, 0.503], ["Al", 0.1369, 0.7215, 0.9236], ["O", 0.2462, 0.5581, 0.4775], ["Al", 0.2263, 0.9739, 0.8964], ["P", 0.9725, 0.8771, 0.7082], ["O", 0.4453, 0.4413, 0.5283], ["O", 0.8633, 0.5024, 0.5114], ["P", 0.098, 0.1321, 0.9326], ["O", 0.9254, 0.529, 0.6627], ["O", 0.1831, 0.1524, 0.6733], ["P", 0.3263, 0.1147, 0.5622], ["O", 0.6497, 0.5648, 0.5236], ["O", 0.9827, 0.2051, 0.5069], ["O", 0.1559, 0.4647, 0.8579], ["O", 0.7368, 0.0859, 0.7233], ["O", 0.3515, 0.6058, 0.6691], ["O", 0.8998, 0.8824, 0.7494], ["O", 0.3361, 0.5111, 0.9432], ["P", 0.6445, 0.758, 0.701], ["O", 0.6658, 0.6863, 0.9939], ["O", 0.2533, 0.9358, 0.844], ["O", 0.7029, 0.8566, 0.9468], ["O", 0.778, 0.5088, 0.5791], ["O", 0.6274, 0.3415, 0.5833], ["O", 0.5689, 0.1437, 0.9582], ["O", 0.8286, 0.9642, 0.5329], ["O", 0.8152, 0.7017, 0.5415], ["O", 0.4215, 0.2198, 0.6837], ["O", 0.8679, 0.807, 0.9867], ["P", 0.3946, 0.8153, 0.9319], ["Al", 0.9536, 0.4881, 0.783], ["P", 0.5922, 0.5667, 0.8286], ["O", 0.0382, 0.496, 0.5856], ["Al", 0.1639, 0.342, 0.8244], ["O", 0.2076, 0.1249, 0.5408], ["O", 0.6512, 0.6889, 0.8361], ["O", 0.4089, 0.332, 0.9736], ["Al", 0.3297, 0.1182, 0.6589], ["O", 0.4572, 0.3731, 0.9008], ["O", 0.833, 0.1576, 0.8357], ["O", 0.9959, 0.7559, 0.6926]]}, "structure_after_r2scan": {"lattice_angstrom": [[11.355, 0.0, 0.0], [0.0, 11.355, 0.0], [0.0, 0.0, 33.468]], "sites_fractional": [["Ga", 0.0388, 0.0124, 0.4244], ["In", 0.2624, 0.2633, 0.4266], ["Ga", 0.9741, 0.4783, 0.4233], ["In", 0.3021, 0.751, 0.4441], ["Ga", 0.5011, 0.9851, 0.4195], ["In", 0.7701, 0.2522, 0.4147], ["Ga", 0.4852, 0.5072, 0.4243], ["In", 0.7247, 0.7193, 0.4193], ["P", 0.1138, 0.3739, 0.3834], ["P", 0.3855, 0.125, 0.3837], ["P", 0.1341, 0.8628, 0.388], ["P", 0.3775, 0.6341, 0.3822], ["P", 0.6093, 0.3729, 0.3846], ["P", 0.9029, 0.1199, 0.3787], ["P", 0.6209, 0.8728, 0.377], ["P", 0.8829, 0.6199, 0.3815], ["Ga", 0.0037, 0.2539, 0.338], ["In", 0.2468, 0.9959, 0.3412], ["Ga", 0.0084, 0.7559, 0.3419], ["In", 0.247, 0.5029, 0.3407], ["Ga", 0.4994, 0.2472, 0.3399], ["In", 0.7557, 0.0034, 0.3381], ["Ga", 0.4968, 0.7503, 0.3387], ["In", 0.7452, 0.4959, 0.339], ["P", 0.1144, 0.125, 0.2969], ["P", 0.3856, 0.375, 0.2969], ["P", 0.1144, 0.625, 0.2969], ["P", 0.3856, 0.875, 0.2969], ["P", 0.6144, 0.125, 0.2969], ["P", 0.8856, 0.375, 0.2969], ["P", 0.6144, 0.625, 0.2969], ["P", 0.8856, 0.875, 0.2969], ["Ga", 0.0, 0.0, 0.2545], ["In", 0.25, 0.25, 0.2545], ["Ga", 0.0, 0.5, 0.2545], ["In", 0.25, 0.75, 0.2545], ["Ga", 0.5, 0.0, 0.2545], ["In", 0.75, 0.25, 0.2545], ["Ga", 0.5, 0.5, 0.2545], ["In", 0.75, 0.75, 0.2545], ["P", 0.1144, 0.375, 0.212], ["P", 0.3856, 0.125, 0.212], ["P", 0.1144, 0.875, 0.212], ["P", 0.3856, 0.625, 0.212], ["P", 0.6144, 0.375, 0.212], ["P", 0.8856, 0.125, 0.212], ["P", 0.6144, 0.875, 0.212], ["P", 0.8856, 0.625, 0.212], ["Ga", 0.0, 0.25, 0.1696], ["In", 0.25, 0.0, 0.1696], ["Ga", 0.0, 0.75, 0.1696], ["In", 0.25, 0.5, 0.1696], ["Ga", 0.5, 0.25, 0.1696], ["In", 0.75, 0.0, 0.1696], ["Ga", 0.5, 0.75, 0.1696], ["In", 0.75, 0.5, 0.1696], ["P", 0.1144, 0.125, 0.1272], ["P", 0.3856, 0.375, 0.1272], ["P", 0.1144, 0.625, 0.1272], ["P", 0.3856, 0.875, 0.1272], ["P", 0.6144, 0.125, 0.1272], ["P", 0.8856, 0.375, 0.1272], ["P", 0.6144, 0.625, 0.1272], ["P", 0.8856, 0.875, 0.1272], ["Ga", 0.9988, 0.0037, 0.0846], ["In", 0.2448, 0.2553, 0.0826], ["Ga", 0.9994, 0.4996, 0.0862], ["In", 0.2539, 0.7463, 0.0858], ["Ga", 0.4973, 0.0035, 0.0867], ["In", 0.7552, 0.2446, 0.0818], ["Ga", 0.5054, 0.4899, 0.0845], ["In", 0.7547, 0.7457, 0.0844], ["P", 0.1125, 0.3892, 0.0395], ["P", 0.3778, 0.1158, 0.0407], ["P", 0.1101, 0.868, 0.0442], ["P", 0.3872, 0.6153, 0.0441], ["P", 0.6197, 0.3705, 0.0391], ["P", 0.8921, 0.1193, 0.0369], ["P", 0.6212, 0.8928, 0.046], ["P", 0.8693, 0.5948, 0.0444], ["Ga", 0.9685, 0.2902, 0.9992], ["In", 0.2421, 0.9879, 0.9996], ["Ga", 0.9901, 0.7247, 0.0119], ["In", 0.2294, 0.5331, 0.996], ["Ga", 0.4977, 0.2401, 0.0019], ["In", 0.7607, 0.9803, 0.9928], ["Ga", 0.5182, 0.7451, 0.014], ["In", 0.7267, 0.4854, 0.9806], ["O", 0.8348, 0.3613, 0.7837], ["O", 0.522, 0.9522, 0.6074], ["Al", 0.2877, 0.4323, 0.4976], ["O", 0.8812, 0.5846, 0.749], ["O", 0.7538, 0.1092, 0.9495], ["Al", 0.9396, 0.1171, 0.8598], ["P", 0.4491, 0.8973, 0.641], ["Al", 0.4832, 0.7479, 0.8526], ["O", 0.0841, 0.2441, 0.9586], ["O", 0.6601, 0.2739, 0.91], ["O", 0.5444, 0.8225, 0.6652], ["Al", 0.4859, 0.5358, 0.739], ["Al", 0.9412, 0.4361, 0.63], ["Al", 0.5409, 0.7631, 0.4811], ["Al", 0.741, 0.8364, 0.5206], ["O", 0.1981, 0.4549, 0.5472], ["O", 0.4337, 0.5992, 0.8454], ["P", 0.3974, 0.2949, 0.724], ["O", 0.6429, 0.997, 0.805], ["O", 0.144, 0.1144, 0.45], ["Al", 0.3994, 0.2111, 0.8105], ["O", 0.3735, 0.0059, 0.5466], ["P", 0.3251, 0.9447, 0.8156], ["O", 0.9185, 0.1102, 0.7639], ["O", 0.9283, 0.1787, 0.6774], ["O", 0.1064, 0.0221, 0.9558], ["P", 0.7444, 0.5733, 0.5322], ["Al", 0.1418, 0.413, 0.7367], ["O", 0.6089, 0.8441, 0.7355], ["O", 0.9748, 0.9775, 0.8381], ["Al", 0.1607, 0.856, 0.7507], ["O", 0.8589, 0.3679, 0.9729], ["O", 0.4352, 0.2157, 0.7588], ["O", 0.1847, 0.6223, 0.5982], ["O", 0.2205, 0.7563, 0.7182], ["O", 0.4119, 0.6893, 0.4991], ["P", 0.1217, 0.5441, 0.568], ["P", 0.2561, 0.6279, 0.7099], ["Al", 0.0784, 0.839, 0.8438], ["O", 0.3911, 0.9908, 0.6675], ["O", 0.5453, 0.646, 0.7094], ["P", 0.0506, 0.5711, 0.8582], ["O", 0.757, 0.1763, 0.4849], ["Al", 0.8676, 0.6306, 0.7009], ["O", 0.6945, 0.8077, 0.4713], ["O", 0.9574, 0.1244, 0.9114], ["P", 0.7377, 0.3732, 0.5822], ["O", 0.383, 0.0602, 0.8243], ["Al", 0.6795, 0.9674, 0.7568], ["O", 0.2722, 0.728, 0.9198], ["P", 0.6439, 0.148, 0.9271], ["O", 0.5824, 0.839, 0.5319], ["Al", 0.562, 0.3381, 0.8751], ["O", 0.0285, 0.6028, 0.9025], ["Al", 0.8777, 0.0626, 0.5005], ["O", 0.615, 0.4672, 0.8533], ["O", 0.3854, 0.2251, 0.5519], ["O", 0.0734, 0.4215, 0.7828], ["O", 0.3141, 0.9384, 0.932], ["O", 0.446, 0.8692, 0.4533], ["O", 0.5799, 0.0922, 0.4551], ["O", 0.2926, 0.115, 0.6064], ["Al", 0.1207, 0.1829, 0.4972], ["O", 0.3754, 0.4109, 0.4494], ["O", 0.0027, 0.5828, 0.4657], ["O", 0.9287, 0.984, 0.461], ["O", 0.0588, 0.3073, 0.7133], ["O", 0.802, 0.3565, 0.621], ["O", 0.0464, 0.3226, 0.6392], ["O", 0.1139, 0.6835, 0.8423], ["P", 0.7491, 0.7399, 0.963], ["Al", 0.4964, 0.3255, 0.5427], ["O", 0.5394, 0.2302, 0.8369], ["P", 0.6198, 0.1516, 0.4934], ["O", 0.3417, 0.59, 0.7429], ["O", 0.3538, 0.8155, 0.6259], ["O", 0.4691, 0.8034, 0.901], ["Al", 0.4605, 0.597, 0.5382], ["O", 0.0773, 0.6333, 0.5334], ["Al", 0.6487, 0.1072, 0.8398], ["O", 0.413, 0.7994, 0.9744], ["O", 0.5482, 0.4864, 0.9524], ["O", 0.4087, 0.8417, 0.8204], ["O", 0.147, 0.5494, 0.7123], ["O", 0.8002, 0.3054, 0.5493], ["O", 0.1698, 0.1245, 0.8978], ["P", 0.4291, 0.4295, 0.9435], ["O", 0.28, 0.3507, 0.7348], ["O", 0.2709, 0.9414, 0.7739], ["O", 0.8693, 0.9645, 0.685], ["O", 0.2711, 0.2827, 0.8203], ["O", 0.0641, 0.8447, 0.791], ["O", 0.4323, 0.6181, 0.5872], ["O", 0.1069, 0.6747, 0.9756], ["Al", 0.3244, 0.6626, 0.6184], ["O", 0.8867, 0.358, 0.4489], ["O", 0.5695, 0.2752, 0.4988], ["O", 0.7359, 0.7241, 0.688], ["O", 0.4864, 0.3952, 0.7175], ["Al", 0.8835, 0.2298, 0.7978], ["O", 0.1397, 0.7606, 0.4764], ["O", 0.2037, 0.3074, 0.4854], ["O", 0.6194, 0.0677, 0.8909], ["O", 0.938, 0.5505, 0.8343], ["O", 0.553, 0.5276, 0.7854], ["P", 0.1082, 0.6352, 0.4873], ["O", 0.7902, 0.6323, 0.9406], ["P", 0.0489, 0.2377, 0.6746], ["O", 0.599, 0.0821, 0.5314], ["O", 0.0848, 0.8501, 0.8989], ["O", 0.5759, 0.6329, 0.4442], ["Al", 0.5203, 0.9617, 0.5545], ["O", 0.013, 0.2299, 0.8312], ["O", 0.0483, 0.9421, 0.7268], ["Al", 0.9615, 0.9679, 0.7844], ["Al", 0.8459, 0.1032, 0.7127], ["Al", 0.8576, 0.3237, 0.5006], ["Al", 0.1159, 0.7119, 0.9242], ["O", 0.2166, 0.5601, 0.4776], ["Al", 0.1898, 0.9684, 0.9015], ["P", 0.9293, 0.8814, 0.713], ["O", 0.4201, 0.4492, 0.5268], ["O", 0.8033, 0.4865, 0.504], ["P", 0.0771, 0.1377, 0.9319], ["O", 0.9058, 0.5386, 0.6636], ["O", 0.1518, 0.1494, 0.6709], ["P", 0.3091, 0.1169, 0.5612], ["O", 0.6134, 0.5881, 0.5244], ["O", 0.9664, 0.1985, 0.5069], ["O", 0.1277, 0.4606, 0.8583], ["O", 0.7038, 0.0862, 0.7267], ["O", 0.3134, 0.6175, 0.6689], ["O", 0.8521, 0.8893, 0.7539], ["O", 0.3252, 0.5164, 0.9438], ["P", 0.6131, 0.7575, 0.7008], ["O", 0.6592, 0.6804, 0.9939], ["O", 0.2234, 0.9269, 0.8481], ["O", 0.6923, 0.8487, 0.9456], ["O", 0.752, 0.5124, 0.5752], ["O", 0.6055, 0.3461, 0.5805], ["O", 0.5405, 0.1461, 0.9575], ["O", 0.8142, 0.963, 0.5321], ["O", 0.801, 0.6942, 0.5356], ["O", 0.3849, 0.2242, 0.6852], ["O", 0.8595, 0.8021, 0.9855], ["P", 0.3709, 0.8111, 0.9315], ["Al", 0.9195, 0.4865, 0.7849], ["P", 0.5578, 0.5653, 0.8291], ["O", 0.0088, 0.4931, 0.5853], ["Al", 0.1321, 0.3387, 0.825], ["O", 0.1906, 0.123, 0.5399], ["O", 0.6194, 0.6869, 0.8349], ["O", 0.3929, 0.3397, 0.9768], ["Al", 0.3019, 0.1208, 0.6583], ["O", 0.4342, 0.367, 0.9027], ["O", 0.8011, 0.1563, 0.838], ["O", 0.9595, 0.7606, 0.6991]]}, "definitions": "The barrier for holes is the channel's valence edge less the insulator's, and that for electrons is the insulator's conduction edge less the channel's. By our own rule, the glass's valence edge passes over one filled level for every 20 anions, which in oxides usually puts it 0.2 to 0.7 eV under the highest, and with nitrogen can put it further. Its conduction edge passes over up to as many empty levels that are spread over fewer than ten atoms.", "run_times": ["r²SCAN and HSE06 on the channel's crystal in our DFT code (8 atoms): 85 s on 16 vCPUs (Intel Xeon).", "melt, quench and vibrations of the glass with PET-MAD, 6 runs (116 atoms): 2,844 to 3,034 s each on 4 vCPUs (AMD EPYC).", "r²SCAN relaxation of the glass in our DFT code, with no result: 338 s on 16 vCPUs (AMD EPYC).", "r²SCAN relaxation of the glass in our DFT code, 5 runs (116 atoms): 113 to 223 s each on 16 vCPUs (AMD EPYC).", "levels of the glass in our DFT code, once with HSE06 and twice with dielectric-dependent PBE0, 5 runs (116 atoms): 289 to 526 s each on 16 vCPUs (AMD EPYC, Intel Xeon).", "melt and quench of the insulator on the channel with PET-MAD, 10 runs (245 atoms): 583 to 2,730 s each on 16 vCPUs (AMD EPYC, Intel Xeon).", "r²SCAN relaxation of the stack in our DFT code, 10 runs (245 atoms): 222 to 728 s each on 16 vCPUs (AMD EPYC, Intel Xeon)."]}